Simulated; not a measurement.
{"material": "A free film of wurtzite (P6₃mc) ZnO with (0001) faces, 5 layers of cations thick, at its crystal's own lattice, bare", "series": ["A free film of wurtzite (P6₃mc) ZnO with (0001) faces, at its crystal's own lattice, bare. What changes is the thickness.", "A free film of a compound in the phase wurtzite (P6₃mc) with (0001) faces, 5 layers of cations thick, at its crystal's own lattice, bare. What changes is the compound."], "method": "Plane-wave PAW DFT in VASP 6.6.1, with static nuclei and a 600 eV cutoff, on a neutral periodic film of Zn5O5 with 14 Å of vacuum and a dipole correction. It was cut from the crystal's r²SCAN+rVV10 structure (indexed on a cell of 3.231, 3.231 and 5.200 Å at 90.0°, 90.0° and 120.0°), with a face of 3.231 × 3.231 Å at 60.0°. Energies are on a 3×6 k-mesh that is shifted off Γ. Levels are on a 6×6 one with Γ, which can miss a band's edge, and so are HSE06's energies, as differences from r²SCAN+rVV10's. One-shot HSE06 is HSE06's energy and levels on r²SCAN+rVV10's orbitals, without self-consistency. There is no vibrational energy, substrate or electrode. The learned potential PET-MAD, with an electrostatic term of ours, relaxed 280 arrangements of a face on 1 cut between the layers of cations, with the inside held, and then 34 whole films. It also relaxed 1 start made from the forms that like films take at another thickness or strain, in a smaller cell or in a like compound. With steps from PET-MAD, r²SCAN+rVV10 relaxed 4 structures, and this is the lowest. The others ended +0.00, +0.00 and +0.00 eV from it. One that only DFT keeps may have little or no barrier against leaving its phase. No larger cell was searched, and no other phase unless this film or a like one fell into it. Every atom was free, with no symmetry. The other functionals' values are single points on that structure and on its crystal's. By our own marks, a film keeps its phase if at most a twentieth of its middle layers' bonds break, as few are new, and as vectors they lie within 0.28 Å of the crystal's on average. A bond that moves by over 1.2 Å counts as broken.", "known_errors": ["r²SCAN+rVV10's bare surface energies, as means over Wulff shapes, against 17 measured on oxides, nearly all by calorimetry on powders: 28% off on average (our mark is 25%), and 7 are too large in size; the changes between them are 79% off (mark 50%), and 37 of 49 go the right way. This missed our marks. The measurements disagree too: monoclinic ZrO2 has 3.45 J/m² by its heat of solution (Radha et al., 2009), and 1.93 by that of adsorbing water (Drazin and Castro, 2015).", "r²SCAN+rVV10's shifts of the outer atoms, against 18 from diffraction on TiO2, Al2O3, MgO and ZnO: 64% off on average (our mark is 40%), and 12 are too large in size; 16 of 18 have the right sign. This missed our marks.", "The crystals' ionisation energies in HSE06, one-shot or self-consistent, against 9 from photoemission on oxides and GaN: 7% off on average (our mark is 10%), and 3 are too large in size; the changes between them are 71% off (mark 50%), and 24 of 27 go the right way. This missed our marks.", "A search with twice the effort, from another seed, found a lower form, by over 0.02 J/m², in 0 of 40 bare films that keep their phase. The largest gain was 0.00 J/m², or 0% of their mean surface energy.", "The records give the forms so found, but a film with no such start may have missed as much.", "In PBEsol, Quantum ESPRESSO's energies for each area differ from VASP's by 1.1% on average, in 82 of our bare films.", "On average over the 27 of our bare ZnO films that had both, one-shot HSE06 differs from self-consistent HSE06 by 0.4% in the energy for each area, +0.32 eV (+5.0%) in the ionisation energy and +0.09 eV (+3.4%) in the gap."], "doubts": ["Some of these results are doubtful; see the notes after them."], "thickness_at_the_crystal's_density_nm": 1.3, "r²SCAN+rVV10_phase": "Of the 8 bonds that its middle has as cut, it has broken 0, and it has made 0 new. As vectors they lie 0.57 Å from the crystal's. The coordination there is 3.2. So it has left its phase, as it was cut. Of the compound's crystals that we calculated, each turned and strained to fit, the nearest to its middle is layered hexagonal (P6₃/mmc), with the atoms a root-mean-square 0.00 Å off, and the next is wurtzite (P6₃mc), at 0.31 Å.", "energies": {"about": "The film's energy over that of its crystal, for the area of its two faces, so it's their mean.", "excess_energy_J_per_m2": {"r²SCAN+rVV10": 1.629, "r²SCAN": 1.495, "PBEsol": 1.355, "LDA": 1.296, "one-shot HSE06": 1.409, "HSE06": 1.412, "spread_as_percent_of_the_main_value": 20}, "the_compound's_usual_phase": "wurtzite (P6₃mc)", "the_film's_energy_over_that_phase's_crystal_meV_per_cation": {"r²SCAN+rVV10": 367.6, "r²SCAN": 337.5, "PBEsol": 305.7, "LDA": 292.6, "one-shot HSE06": 318.1, "HSE06": 318.6}}, "r²SCAN+rVV10_stress": {"about": "The film's stress beyond its crystal's, as the mean of its two faces. It's positive where a face would shrink, and x is along the cell's first axis.", "excess_stress_N_per_m": {"xx": -10.58, "yy": -10.58, "xy": 0.0}}, "r²SCAN+rVV10_polarisation": {"the_crystal's_bound_charge_by_formal_charges": "0.48 e on each face of the cell (85 μC/cm²), positive on the top"}, "levels_eV": {"the_top's_vacuum_over_the_bottom's": {"r²SCAN+rVV10": -0.02, "r²SCAN": -0.02, "PBEsol": -0.02, "LDA": -0.02, "HSE06": -0.02}, "about_the_edges": "Against the vacuum beside each face. The film's own edges are its last filled and first empty levels, wherever in the film they lie.", "the_film's_own_edges": {"r²SCAN+rVV10": {"top": {"ionisation_energy": 5.29, "electron_affinity": 3.71}, "bottom": {"ionisation_energy": 5.31, "electron_affinity": 3.73}, "gap": 1.58}, "one-shot HSE06": {"top": {"ionisation_energy": 6.44, "electron_affinity": 3.39}, "bottom": {"ionisation_energy": 6.46, "electron_affinity": 3.41}, "gap": 3.05}, "HSE06": {"top": {"ionisation_energy": 6.08, "electron_affinity": 3.12}, "bottom": {"ionisation_energy": 6.11, "electron_affinity": 3.14}, "gap": 2.97}}}, "r²SCAN+rVV10_structure": {"about": "Coordinations are Hoppe's effective ones, with their weighted bond lengths. An anion's charge is Bader's, with its hydrogens'. A face's anions are those down to 1.2 Å under its outer layer of cations.", "space_group_within_0.05_A": "P-6m2", "its_cut_leaves_two_like_faces": false, "the_crystal": {"coordination": 4.0, "bond_A": 1.969, "bader_charge_e": 1.27, "anions": ["2 O on 4 cations at 1.97 Å, -1.27 e"]}, "layers_of_cations_from_the_top": {"coordination": [3.1, 3.1, 3.2, 3.1, 3.1], "bond_A": [1.873, 1.874, 1.875, 1.874, 1.873], "bader_charge_e": [1.27, 1.28, 1.28, 1.28, 1.27]}, "spacings_between_them_A": [2.372, 2.417, 2.426, 2.369], "their_changes_from_the_crystal's_percent": [-8.8, -7.0, -6.7, -8.9], "each_face's_anions_and_any_foreign_ones_inside": {"top": ["1 O on 3 cations at 1.87 Å, -1.26 e"], "bottom": ["1 O on 3 cations at 1.87 Å, -1.26 e"]}, "cell_A": [[3.231, 0.0, 0.0], [1.615, 2.798, 0.0], [0.0, 0.0, 23.7]], "fractional_positions": {"O": "0.6709 0.6649 0.7044; 0.3363 0.3319 0.6018; 0.6682 0.6654 0.5000; 0.3355 0.3304 0.3982; 0.6694 0.6623 0.2956", "Zn": "0.3375 0.3316 0.7022; 0.6695 0.6653 0.6021; 0.3348 0.3322 0.5001; 0.6687 0.6638 0.3978; 0.3361 0.3289 0.2978"}}, "notes_on_the_results": {"doubts": ["This film has left the phase that it was cut from, so its values are those of what it became, and its energy for each area isn't that phase's surface energy. "]}, "run_times": ["a crystal's r²SCAN+rVV10 relaxation in VASP, with steps from PET-MAD, 4 runs (2 to 4 atoms): 198 to 322 s each on 8 vCPUs (AMD EPYC).", "a search of the faces with the learned potential PET-MAD, 2 runs (10 atoms): 70 to 105 s each on 16 vCPUs (AMD EPYC, Intel Xeon).", "a film's r²SCAN+rVV10 relaxation in VASP, with steps from PET-MAD, 6 runs (10 atoms): 598 to 2,343 s each on 8 vCPUs (AMD EPYC, Intel Xeon).", "relaxations with the learned potential PET-MAD (10 atoms): 20 s on 8 vCPUs (Intel Xeon).", "a film's single points in VASP, in r²SCAN+rVV10, r²SCAN, PBEsol and the LDA, with Bader's charges by critic2 (10 atoms): 400 s on 8 vCPUs (AMD EPYC).", "a film's one-shot HSE06 single point in VASP, after one in r²SCAN+rVV10 (10 atoms): 327 s on 8 vCPUs (AMD EPYC).", "a film's HSE06 single point in VASP, after one in r²SCAN+rVV10 (10 atoms): 2,083 s on 16 vCPUs (Intel Xeon).", "a crystal's single points in VASP, in r²SCAN+rVV10, r²SCAN, PBEsol and the LDA, with Bader's charges by critic2, 2 runs (4 atoms): 164 to 258 s each on 8 vCPUs (AMD EPYC).", "a crystal's one-shot HSE06 single point in VASP, after one in r²SCAN+rVV10, 2 runs (4 atoms): 316 to 370 s each on 8 vCPUs (AMD EPYC).", "a crystal's HSE06 single point in VASP, after one in r²SCAN+rVV10, 2 runs (4 atoms): 1,230 to 2,383 s each on 32 vCPUs (AMD EPYC).", "a crystal's r²SCAN+rVV10 relaxation in VASP, with steps from PET-MAD (8 atoms): 727 s on 16 vCPUs (AMD EPYC)."]}